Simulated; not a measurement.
{"formula": "LiZnSb", "space_group": "P6_3mc", "property": "spin–orbit splittings at the band edges", "method": {"name": "r²SCAN with spin–orbit coupling", "program": "dft", "known_error": "In our tests on 11 semiconductors with no atom heavier than tellurium, r²SCAN's split-off energies were typically 5% under the measured ones (in Carrier and Wei, arXiv:cond-mat/0403409), while its gaps are usually too narrow, and its spin splittings have had only one test against measurement (Sakano et al., arXiv:1205.3005)."}, "notes": ["The bands, and so the gap, were made self-consistent with spin–orbit coupling, with no atom moved.", "Coordinates of k are in the reciprocal axes of the conventional cell.", "The remaining notes are on the crystal's structure and ground state.", "With spin–orbit coupling a gap in r²SCAN is usually too narrow, so it needn't be nearer the real one than the gap without."], "caution": "The crystal's structure or ground state is in some doubt; see the notes after the results.", "structure": {"cell": {"a": 4.42, "c": 7.171}, "sites": [["Li", "2a", 0, 0, 0], ["Zn", "2b", "1/3", "2/3", 0.167], ["Sb", "2b", "1/3", "2/3", 0.7844]], "relaxed_in": "r²SCAN", "starting_structure": "a calculated one from the Materials Project"}, "values": {"r²SCAN_gap_without_the_coupling_eV": 0.81, "r²SCAN_gap_with_the_coupling_eV": 0.62, "valence_top_at": "near k = (0.02, 0, 0)", "conduction_bottom_at": "near k = (0.01, 0, 0)", "valence_spin_splitting_meV": 39, "valence_spin_splitting_coefficient_α_eV_Å": 0.85, "conduction_spin_splitting_meV": 7, "conduction_spin_splitting_coefficient_α_eV_Å": 0.39}, "ground_state": {"method": "r²SCAN", "program": "dft", "energy_above_hull_meV_per_atom": 0, "magnetic_order": "none"}, "notes_on_the_results": {"notes": ["Without the coupling, neither edge is a threefold level that lies clear of the other bands, so no split-off energy is given.", "Spins at the valence edge: the band's two branches lie 39 meV apart. The edge lies 0.034 Å⁻¹ from Γ, where time reversal makes them meet, and 18 meV higher than the band there. Near Γ they part by 2αk, with a linear coefficient α of 0.85 eV Å across [0 0 1] and next to nothing along it. The spins circle round the point at right angles to k, in Rashba's pattern. Their component along any one axis makes up at most 50% of their squared length, with each direction of k weighted by its splitting squared. Rashba's pattern makes up 100% of the spins' squared length, with the same weights.", "Spins at the conduction edge: the band's two branches lie 6.6 meV apart. The edge lies 0.009 Å⁻¹ from Γ, where time reversal makes them meet, and under 1 meV lower than the band there. Near Γ they part by 2αk, with a linear coefficient α of 0.39 eV Å across [0 0 1] and next to nothing along it. The spins circle round the point at right angles to k, in Rashba's pattern. Their component along any one axis makes up at most 50% of their squared length, with each direction of k weighted by its splitting squared. Rashba's pattern makes up 100% of the spins' squared length, with the same weights.", "The remaining notes are on the crystal's structure and ground state.", "Without spin–orbit coupling, a narrow gap in r²SCAN of a compound of Sb, Te, Hg or Tl can be too wide as well as too narrow."]}, "run_times": {"this_property": ["r²SCAN+SOC single point with band energies (6 atoms, 144 k-points, with a search for the band edges over many further k-points): 12 s on 16 vCPUs (AMD EPYC)."]}}